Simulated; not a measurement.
{"formula": "ZnCN2", "space_group": "R-3m", "property": "phonon spectrum", "method": {"name": "harmonic phonons by finite displacements in r²SCAN", "program": "The DFT code for the forces and phonopy 4.13 for the interpolation, with our own scripts for the force constants and sums", "known_error": "In our tests of r²SCAN on insulators without moments, the highest optical frequency at Γ, without any longitudinal shift, was typically 1.3% from the measured one (91 crystals) and the entropy at 298 K 1.2% (62), with nine in ten within about 6 and 4%, but one soft polar mode was 30% too low."}, "notes": ["The force constants are from frozen waves at 8 distinct wavevectors, on a superlattice that is at least 11 Å across.", "The LO–TO splitting is from Born charges and ε∞ found by perturbation theory with r²SCAN.", "The optical frequencies at Γ are without the shift of the longitudinal modes.", "The sums over the modes are given whether or not the crystal survives to each temperature, and leave out anharmonicity and thermal expansion.", "An instability between the calculated wavevectors could be missed, as could a weak one to a uniform strain.", "The Debye temperature is that of a Debye spectrum with the same mean frequency, and can lie far from the usual one, which rests on the sound waves.", "The dispersion's lines are in the reciprocal axes of the conventional cell, and run from Γ up to the wave that doubles the primitive cell. A point with * is interpolated, which is least sure for the lowest branches, and can make a real mode imaginary. At ζ = 0 the longitudinal modes have their shift for that direction.", "Wavevectors q are in the reciprocal axes of the conventional cell.", "The remaining notes are on the crystal's structure and ground state.", "The gap in r²SCAN is typically 20 to 30% too narrow, by our tests."], "structure": {"cell": {"a": 3.238, "c": 14.001}, "sites": [["Zn", "3a", 0, 0, 0], ["C", "3b", 0, 0, 0.5], ["N", "6c", 0, 0, 0.4125]], "relaxed_in": "r²SCAN", "starting_structure": "a calculated one from the Open Quantum Materials Database"}, "values": {"has_imaginary_modes": false, "highest_frequency_cm-1": 2252, "optical_frequencies_at_gamma_cm-1": [175, 175, 216, 220, 220, 657, 657, 1334, 2071], "highest_longitudinal_frequency_at_gamma_cm-1": 2247, "frequencies_at_zone_boundary_cm-1": {"q = (0, 0, 3/2)": [40, 40, 163, 163, 202, 202, 235, 379, 656, 656, 1312, 2252], "q = (0, 1/2, 1)": [112, 117, 177, 188, 261, 264, 355, 417, 666, 695, 1311, 2032], "q = (1/2, 0, 1/2)": [120, 132, 162, 164, 235, 300, 378, 378, 664, 693, 1321, 1990]}, "dispersion_cm-1": {"(ζ, 0, 0)": {"ζ = 0": [0, 0, 0, 175, 216, 220, 220, 321, 657, 676, 1334, 2071], "ζ = 3/8*": [102, 110, 176, 196, 209, 284, 337, 397, 663, 693, 1322, 1996], "ζ = 3/4": [91, 127, 154, 185, 263, 264, 283, 362, 661, 681, 1315, 2123], "ζ = 9/8*": [64, 84, 180, 191, 191, 195, 262, 359, 659, 664, 1320, 2209], "ζ = 3/2": [112, 117, 177, 188, 261, 264, 355, 417, 666, 695, 1311, 2032]}, "(ζ, ζ, 0)": {"ζ = 0": [0, 0, 0, 175, 216, 220, 220, 321, 657, 676, 1334, 2071], "ζ = 1/6*": [94, 99, 173, 187, 221, 256, 349, 351, 664, 688, 1322, 2013], "ζ = 1/4": [116, 135, 150, 204, 255, 290, 364, 379, 673, 688, 1321, 1985], "ζ = 1/3*": [124, 158, 179, 190, 297, 299, 357, 383, 682, 684, 1313, 1992], "ζ = 1/2": [112, 117, 177, 188, 261, 264, 355, 417, 666, 695, 1311, 2032]}, "(0, 0, ζ)": {"ζ = 0": [0, 0, 0, 175, 175, 220, 220, 382, 657, 657, 1334, 2247], "ζ = 3/8*": [12, 12, 90, 172, 172, 218, 218, 380, 657, 657, 1331, 2248], "ζ = 3/4*": [25, 25, 166, 166, 167, 213, 213, 377, 657, 657, 1324, 2250], "ζ = 9/8*": [36, 36, 163, 163, 206, 206, 218, 378, 657, 657, 1315, 2252], "ζ = 3/2": [40, 40, 163, 163, 202, 202, 235, 379, 656, 656, 1312, 2252]}}, "density_of_states": {"bin_width_cm-1": 200, "percent_of_modes": [31, 35, 1, 17, 0, 0, 8, 0, 0, 2, 6, 0]}, "mean_frequency_cm-1": 543, "mean_frequency_by_element_cm-1": {"Zn": 150, "C": 867, "N": 579}, "debye_temperature_of_the_mean_frequency_K": 1043, "widest_gap_cm-1": 650, "branch_groups": [{"branches": 8, "range_cm-1": [0, 419], "kinetic_energy_percent": {"N": 50, "Zn": 37, "C": 13}}, {"branches": 2, "range_cm-1": [656, 695], "kinetic_energy_percent": {"C": 64, "N": 36}}, {"branches": 1, "range_cm-1": [1309, 1334], "kinetic_energy_percent": {"N": 100}}, {"branches": 1, "range_cm-1": [1984, 2252], "kinetic_energy_percent": {"C": 72, "N": 28}}], "zero_point_energy_meV_per_atom": 101.1, "vibrational_free_energy_meV_per_atom": {"50 K": 101, "100 K": 99, "200 K": 91, "298 K": 75, "600 K": -6, "1000 K": -163}, "vibrational_entropy_J_per_K_mol_atoms": {"50 K": 1.1, "100 K": 4.7, "200 K": 12.4, "298 K": 18.6, "600 K": 31.8, "1000 K": 43.1}, "isochoric_heat_capacity_J_per_K_mol_atoms": {"50 K": 2.8, "100 K": 8.1, "200 K": 14.0, "298 K": 16.9, "600 K": 20.9, "1000 K": 22.9}, "isochoric_specific_heat_at_298_K_J_per_g_K": 0.641, "mean_on_site_force_constant_N_per_m": {"Zn": 101, "C": 872, "N": 492}, "rms_displacement_along_one_axis_at_298_K_Å": {"Zn": 0.091, "C": 0.084, "N": 0.097}, "rms_displacement_along_one_axis_at_0_K_Å": {"Zn": 0.045, "C": 0.056, "N": 0.062}, "rms_displacement_by_axis_at_298_K_Å": {"Zn": {"c": 0.085, "perpendicular to c": 0.094}, "C": {"c": 0.069, "perpendicular to c": 0.091}, "N": {"c": 0.072, "perpendicular to c": 0.107}}}, "ground_state": {"method": "r²SCAN", "program": "dft", "energy_above_hull_meV_per_atom": 52, "magnetic_order": "none"}, "notes_on_the_results": {"notes": ["The zone's boundary is listed only where a wave doubles the cell. The softest mode there has 71% of its kinetic energy on Zn and 29% on N, and moves the atoms mostly perpendicular to c.", "The remaining notes are on the crystal's structure and ground state.", "The crystal lies 52 meV per atom above another structure of this formula, a measured one (COD 2011885) in space group I-42d."]}, "run_times": {"this_property": ["r²SCAN single point, 19 runs: from 8 s (4 atoms, 512 k-points) to 18 s (8 atoms, 256 k-points) on 4 vCPUs (AMD EPYC), summing to 4.2 min.", "r²SCAN single point, 15 runs (16 atoms, 128 k-points): 8 to 17 s each on 16 vCPUs (AMD EPYC), summing to 2.5 min.", "r²SCAN DFPT permittivity and Born charges with their ground state (4 atoms, 196 k-points, further k-points of its own for the field's response): 9 s on 4 vCPUs (AMD EPYC).", "phonopy, phonon spectrum and thermal properties from given force constants (4 atoms): 2 s on 4 vCPUs (Intel Xeon).", "phonopy, phonon density of states from given force constants (4 atoms): 2 s on 4 vCPUs (Intel Xeon).", "phonopy, phonon dispersion from given force constants (4 atoms): 1 s on 4 vCPUs (Intel Xeon).", "Together these used 57 vCPU-minutes."]}}